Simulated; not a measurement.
{"material": "amorphous Si₄₄Ta₃₂Zr₂₄ oxide", "nominal_atomic_percent": {"O": 68.35, "Si": 13.92, "Ta": 10.13, "Zr": 7.59}, "how_its_cells_were_made": "The learned potential PET-MAD-S 1.6 cooled 6 melts of about 99 atoms (starting temperature 4100 to 4500 K) at 91 to 99 K/ps, with its pressure corrected to DFT's, to 45% of their starting temperature, and then to 300 K in a few ps. VASP, in r²SCAN+rVV10 without spin, then relaxed each glass's atoms and volume at 0 K. Springs kept the hot anions from pairing. So fast a quench leaves more disorder than a real glass has, and the composition may really crystallise or unmix.", "cell": "Number 4 of 6. One cell's values scatter about the glass's.", "atoms_in_the_cell": {"O": 67, "Si": 14, "Ta": 10, "Zr": 7}, "structure": {"method": "A learned potential's quench, last relaxed in r²SCAN+rVV10 by our DFT code.", "cubic_cell_side_angstrom": 11.15, "positions_angstrom": {"O": [[10.74, 10.86, 9.12], [6.45, 3.01, 4.24], [1.32, 6.92, 1.65], [6.7, 9.52, 6.7], [2.74, 8.39, 5.46], [9.06, 4.88, 3.51], [5.49, 8.36, 2.83], [9.02, 9.85, 2.5], [5.71, 6.21, 10.38], [6.12, 0.98, 10.71], [6.33, 3.7, 6.87], [1.65, 4.88, 3.44], [8.7, 9.35, 8.36], [3.26, 5.16, 1.37], [4.13, 2.8, 1.01], [0.26, 9.49, 4.82], [10.92, 5.93, 10.05], [3.7, 11.06, 9.19], [6.86, 3.14, 1.09], [1.53, 5.07, 7.77], [8.81, 8.06, 6.0], [7.12, 7.23, 7.82], [5.73, 8.93, 9.64], [10.77, 8.42, 9.66], [3.75, 7.39, 8.29], [10.59, 5.07, 1.61], [7.86, 5.97, 1.1], [10.74, 2.14, 6.71], [7.21, 5.45, 5.18], [1.76, 3.34, 5.72], [3.76, 3.52, 4.02], [1.53, 3.27, 0.81], [6.07, 3.53, 9.5], [1.63, 0.65, 0.85], [7.92, 7.35, 3.49], [3.84, 10.48, 3.81], [10.85, 4.71, 5.2], [5.11, 7.13, 5.24], [9.99, 5.49, 7.38], [9.26, 11.0, 5.47], [2.04, 0.2, 5.89], [3.82, 10.28, 1.12], [6.65, 9.99, 1.18], [3.33, 6.87, 3.37], [4.63, 11.09, 6.41], [1.64, 10.07, 2.76], [8.5, 4.95, 9.6], [5.77, 1.1, 2.23], [5.7, 5.29, 2.7], [10.13, 7.68, 1.02], [10.24, 7.19, 3.94], [11.02, 2.13, 2.38], [6.99, 1.0, 6.4], [1.5, 9.21, 0.25], [8.57, 3.19, 5.7], [4.16, 2.6, 7.76], [1.46, 1.67, 8.44], [4.67, 5.2, 8.12], [6.42, 10.54, 4.37], [10.67, 3.64, 8.76], [10.77, 1.87, 10.85], [8.96, 1.38, 8.29], [2.97, 5.65, 5.59], [2.2, 6.78, 10.22], [3.11, 4.21, 10.07], [8.95, 9.93, 10.91], [8.23, 0.87, 1.18]], "Si": [[3.02, 3.8, 0.48], [7.87, 8.56, 7.24], [8.26, 10.37, 1.16], [7.06, 3.82, 5.46], [9.76, 9.65, 9.55], [0.65, 1.92, 0.96], [9.98, 5.14, 9.04], [6.12, 10.85, 5.97], [2.13, 10.3, 1.25], [3.51, 7.06, 4.99], [2.36, 6.02, 2.38], [5.31, 3.67, 8.1], [2.6, 4.31, 4.75], [6.77, 1.51, 0.94]], "Ta": [[8.84, 1.39, 6.44], [10.84, 1.58, 8.98], [2.88, 5.68, 8.88], [6.14, 6.8, 3.65], [0.58, 7.51, 11.03], [0.25, 3.93, 6.84], [5.53, 7.26, 8.88], [2.07, 10.0, 4.66], [5.36, 10.3, 2.81], [9.3, 6.43, 2.12]], "Zr": [[5.23, 3.29, 2.7], [3.21, 0.9, 7.53], [4.97, 10.55, 10.54], [9.23, 6.05, 5.28], [7.0, 4.7, 10.83], [9.56, 9.25, 4.33], [10.82, 3.96, 3.14]]}}, "density": {"method": "The volume that VASP's r²SCAN+rVV10 gave after the learned potential's quench.", "known_error": "It was 4% from the measured density (root mean square) in 45 oxide glasses and dense films.", "g_per_cm3": 4.69}, "thermal_conductivity": {"method": "Calculated by the harmonic theory of Allen and Feldman, in r²SCAN+rVV10 without spin, by our plane-wave PAW DFT code. That relaxed the cell's atoms again at its volume, to 0.003 eV/Å, and found its force constants by perturbation theory, at 500 eV and Γ. They were interpolated to 4×4×4 wavevectors, with the long-ranged forces of the Born charges. A mode's diffusivity sums its couplings to the others by the heat flux, and we gave that sum's delta function a Gaussian's standard deviation of 1.3 meV, which is four spacings of the lower half of the modes. The modes have Bose–Einstein statistics, and the structure is frozen at every temperature. Anharmonicity, the long free paths of sound waves, any electrons' heat and a film's interfaces are left out.", "known_error": "It usually reads low, and it failed its check on films. For about 55 bulk oxide glasses at room temperature, it gave a median 0.8 of the measured value, and 0.65 to 1.1 for eight in ten. About a quarter of those were measured as diffusivities, which we multiplied by our own heat capacities. For 19 oxide and nitride films the median was 0.8 too, but that range was 0.5 to 1.6, and it predicted the changes between one laboratory's films no better than assuming none. In–Zn and In–Ga–Zn oxides read 0.45 to 0.75, and no oxide of Hf or Zr could be checked. Other temperatures are nearly unchecked, and the cold values can be much lower still, as Si₃N₄'s was at 100 K.", "cautions": ["Some of these results are doubtful; see the notes after them."], "at_300_k_w_per_m_k": 0.689, "along_x_y_and_z_at_300_k_w_per_m_k": [0.699, 0.664, 0.705], "by_temperature_w_per_m_k": {"100 K": 0.372, "150 K": 0.493, "200 K": 0.578, "250 K": 0.641, "300 K": 0.689, "400 K": 0.757, "500 K": 0.8, "600 K": 0.828}, "notes_on_the_results": {"cautions": ["In this cell, some interpolated modes away from Γ are imaginary, and are left out."]}}, "dielectric_response": {"method": "Perturbation theory in r²SCAN+rVV10 by our DFT code, on a shifted 2×2×2 mesh, with the ions' part from the harmonic modes at Γ. One soft mode can dominate that part in a cell.", "known_error": "These weren't themselves checked against measurements. In 356 oxide cells both constants were a median 2% above those of a method in VASP, whose static constant erred by about 25% against measured oxides. That one was 1.6 to 1.8 times too high for five of nine films with much La or Zr, and only 0.4 to 0.6 of the four highest measured constants, those of Nb₂O₅, SrTa₂O₆, LaLuO₃ and a bismuth borate.", "electronic_dielectric_constant": 3.28, "static_dielectric_constant": 10.4, "mean_born_charges_e": {"O": -2.11, "Si": 3.66, "Ta": 5.55, "Zr": 4.97}}, "run_times": ["r²SCAN+rVV10 relaxation, perturbation theory with a field and Allen–Feldman sums in our DFT code (98 atoms): 506 s on 16 vCPUs (AMD EPYC)."]}